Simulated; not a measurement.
{"material": "amorphous Ge₃₁Se₄₆S₂₃", "family": "infrared chalcogenide glasses", "design": {"base": "Se", "second": "Ge", "second_percent": 31, "third": "S", "third_percent": 23, "fourth": null, "fourth_percent": 0}, "nominal_atomic_percent": {"Ge": 31.0, "S": 23.0, "Se": 46.0}, "method": "One cell of this glass, which learned potentials quenched from the melt and DFT then relaxed. One cell's values scatter about the glass's. The melts were cooled under a load, which was chosen to bring six trial glasses near their measured densities. So fast a quench leaves more disorder than a real glass has, and the composition may really crystallise or unmix. VASP then calculated the cells in r²SCAN+rVV10 at one k-point, without spin. A cell counts as relaxed if no force is over 0.15 eV/Å. A learned potential proposes how the ions follow a strain or a field, and directions in which it slides are pinned. That can leave one cell's modulus a fifth too high. The moduli are Voigt's averages, an upper bound. Neighbours are counted within 0.4 Å of the sum of their covalent radii but not across four-membered rings, and their means are over the atoms. The mean bond length averages each kind of bond's median. The formation energy is from the elements' crystals and molecules, whose runs had their own cutoff and k-meshes, with no correction. The electrons' responses are plain r²SCAN's. The spectrum is of independent electrons on a finer mesh, with the empty bands raised by HSE06's shift. Tauc's line is fitted where α is 100,000 to 400,000 per cm. The index is at 1550 nm, from that spectrum alone. The index leaves out the defects' absorption, below the Tauc gap or under 0.25 eV in r²SCAN. A nearly gapless cell's index can be a fifth from the others'.", "check_against_measurements": {"summary": "Against measurements on chalcogenide films and glasses, this method's mean error, and its root-mean-square error in a change, were: density 3% low and 4% (32 cases, and 1 with no value); Young's modulus 14% low and 20% (32 cases); index 7% high and 11% (18 cases); dielectric constant κ 4% high and 24% (8 cases, and 2 with no value); Tauc gap 22% low and 29% (27 cases). Over amorphous materials of all sorts, they were 1% high and 2% for 50 bond lengths, and 1% high and 13% for 53 coordination numbers. Between like materials the Tauc gap did no better than predicting no change. There were too few cases to judge dielectric constant κ. No formation energy or thermal conductivity was compared.", "properties": {"density": {"bar": "met", "least_change_taken_as_resolved": "10%"}, "Young's modulus": {"bar": "missed, with an error in a change of 20%, against a bar of 13% and 44% for predicting no change", "least_change_taken_as_resolved": "22%"}, "refractive index": {"bar": "missed, with an error in a change of 11%, against a bar of 3.5% and 22% for predicting no change", "least_change_taken_as_resolved": "13%"}, "mean bond length": {"bar": "missed, with an error in a change of 2.7% among films, against a bar of 2% and 22% for predicting no change", "least_change_taken_as_resolved": "4%"}, "mean coordination number": {"bar": "missed, with an error in a change of 13% (15% among films), against a bar of 10% and 69% for predicting no change", "least_change_taken_as_resolved": "17%"}}, "failed": {"Tauc gap, between like materials": "an error in a change of 29%, against a bar of 9% and 24% for predicting no change"}}, "atoms_in_the_cell": {"Ge": 31, "S": 23, "Se": 46}, "density_g_per_cm3": 3.556, "youngs_modulus_gpa": 16.57, "mean_coordination": 2.62, "mean_bond_length_angstrom": 2.327, "formation_energy_ev_per_atom": -0.23, "static_dielectric_constant": 6.596, "refractive_index": 2.221, "tauc_gap_ev": 1.641, "bulk_modulus_gpa": 11.159, "shear_modulus_gpa": 6.615, "electronic_dielectric_constant": 4.942, "hse06_gap_between_levels_at_gamma_ev": 2.158, "failures": [], "structure_from_the_learned_potential": {"cubic_cell_side_angstrom": 14.527, "positions_angstrom": {"Ge": [[13.746, 7.485, 10.626], [11.259, 12.898, 9.905], [3.029, 4.283, 6.84], [11.684, 9.031, 3.883], [4.916, 9.281, 10.283], [5.472, 11.608, 12.713], [0.482, 2.557, 3.568], [5.384, 0.448, 11.083], [10.18, 3.842, 7.898], [11.612, 6.059, 9.135], [1.973, 12.252, 5.033], [7.595, 11.781, 2.456], [4.857, 12.743, 4.553], [0.078, 3.713, 0.211], [8.164, 11.229, 10.355], [5.562, 4.483, 1.663], [9.924, 14.452, 3.091], [8.261, 5.27, 0.539], [11.665, 2.597, 4.775], [2.501, 7.658, 9.192], [14.331, 12.654, 7.761], [13.95, 10.033, 5.508], [12.437, 1.459, 1.442], [3.073, 7.111, 1.064], [14.403, 0.005, 11.045], [5.484, 3.258, 8.828], [8.279, 2.71, 10.84], [2.054, 1.599, 12.552], [9.67, 8.495, 1.672], [6.663, 0.801, 2.713], [0.664, 7.148, 13.725]], "S": [[0.171, 10.452, 7.577], [6.015, 10.993, 3.805], [9.162, 12.492, 3.851], [5.266, 9.408, 12.453], [0.152, 4.396, 2.329], [8.619, 1.763, 3.014], [3.433, 4.117, 9.03], [9.996, 3.787, 5.68], [0.502, 13.691, 5.904], [13.367, 7.952, 4.902], [13.824, 5.406, 13.547], [0.842, 13.018, 9.691], [4.26, 1.891, 12.355], [9.482, 5.878, 8.537], [1.045, 10.489, 4.071], [9.075, 2.119, 8.792], [3.046, 13.173, 3.313], [11.989, 6.271, 11.299], [9.733, 6.879, 0.106], [2.11, 2.946, 14.34], [12.311, 4.015, 8.519], [1.099, 6.278, 10.291], [13.016, 2.314, 14.012]], "Se": [[12.09, 13.276, 7.729], [1.1, 5.598, 6.448], [9.999, 3.639, 12.213], [7.066, 13.634, 1.067], [5.354, 0.896, 8.77], [4.411, 12.82, 10.962], [9.004, 13.137, 9.214], [10.976, 14.195, 0.978], [6.077, 0.186, 4.936], [2.8, 2.283, 4.035], [14.236, 8.925, 12.44], [12.051, 0.088, 11.358], [9.622, 7.869, 3.958], [12.836, 7.976, 8.471], [6.447, 3.663, 6.676], [0.828, 7.857, 1.44], [2.705, 2.013, 6.345], [4.968, 5.318, 5.913], [9.878, 9.59, 10.223], [5.196, 2.115, 1.393], [4.36, 8.965, 1.655], [11.863, 11.053, 5.095], [14.384, 0.588, 2.454], [4.399, 12.147, 0.282], [6.511, 10.376, 8.896], [7.984, 9.988, 0.925], [7.568, 5.07, 2.811], [13.863, 2.908, 5.646], [6.085, 5.485, 14.099], [7.579, 0.734, 11.973], [3.553, 5.338, 2.57], [2.694, 9.955, 9.76], [9.187, 3.16, 14.36], [4.72, 7.004, 9.725], [2.92, 6.597, 13.281], [2.152, 7.658, 6.819], [1.118, 14.0, 13.003], [2.872, 10.416, 0.498], [11.876, 9.351, 1.544], [0.693, 2.214, 10.709], [6.573, 4.311, 10.616], [3.809, 11.884, 6.491], [11.401, 3.308, 2.55], [11.504, 10.932, 11.228], [7.81, 11.958, 12.603], [11.377, 0.257, 4.911]]}}, "structure_relaxed_by_dft": {"cubic_cell_side_angstrom": 14.568, "positions_angstrom": {"Ge": [[13.795, 7.518, 10.656], [11.307, 12.906, 9.922], [3.049, 4.288, 6.831], [11.717, 9.074, 3.9], [4.924, 9.31, 10.326], [5.489, 11.643, 12.759], [0.46, 2.556, 3.582], [5.411, 0.458, 11.115], [10.221, 3.839, 7.93], [11.653, 6.084, 9.164], [1.965, 12.286, 5.046], [7.614, 11.833, 2.453], [4.858, 12.782, 4.559], [0.088, 3.715, 0.211], [8.201, 11.253, 10.413], [5.568, 4.508, 1.671], [9.939, 14.513, 3.108], [8.265, 5.317, 0.528], [11.714, 2.606, 4.781], [2.503, 7.677, 9.221], [14.37, 12.691, 7.781], [13.994, 10.061, 5.54], [12.461, 1.477, 1.447], [3.087, 7.133, 1.057], [14.462, 0.005, 11.069], [5.485, 3.281, 8.866], [8.306, 2.71, 10.869], [2.073, 1.6, 12.594], [9.681, 8.544, 1.681], [6.683, 0.81, 2.71], [0.685, 7.146, 13.743]], "S": [[0.213, 10.487, 7.602], [6.023, 11.038, 3.797], [9.189, 12.538, 3.856], [5.259, 9.436, 12.506], [0.129, 4.4, 2.336], [8.631, 1.787, 3.037], [3.432, 4.144, 9.046], [10.046, 3.787, 5.703], [0.481, 13.724, 5.906], [13.395, 7.98, 4.93], [13.896, 5.388, 13.531], [0.857, 13.051, 9.712], [4.286, 1.903, 12.402], [9.515, 5.873, 8.568], [1.052, 10.502, 4.093], [9.115, 2.11, 8.813], [3.037, 13.201, 3.317], [12.014, 6.33, 11.333], [9.745, 6.932, 0.106], [2.127, 2.935, 14.404], [12.346, 4.017, 8.582], [1.098, 6.283, 10.317], [13.043, 2.327, 14.053]], "Se": [[12.123, 13.305, 7.741], [1.122, 5.618, 6.446], [10.034, 3.648, 12.231], [7.104, 13.694, 1.058], [5.354, 0.918, 8.805], [4.442, 12.866, 10.993], [9.049, 13.155, 9.257], [10.981, 14.27, 0.983], [6.076, 0.186, 4.927], [2.773, 2.236, 4.046], [14.308, 8.949, 12.473], [12.106, 0.055, 11.378], [9.638, 7.925, 3.973], [12.893, 8.002, 8.493], [6.454, 3.639, 6.708], [0.82, 7.816, 1.431], [2.691, 2.006, 6.365], [5.0, 5.295, 5.903], [9.894, 9.595, 10.283], [5.211, 2.133, 1.409], [4.309, 9.0, 1.731], [11.918, 11.103, 5.112], [14.393, 0.582, 2.469], [4.438, 12.162, 0.292], [6.539, 10.408, 8.954], [7.981, 10.017, 0.936], [7.588, 5.094, 2.808], [13.901, 2.925, 5.668], [6.082, 5.508, 14.139], [7.627, 0.721, 11.98], [3.546, 5.337, 2.546], [2.701, 9.983, 9.794], [9.226, 3.221, 14.389], [4.739, 7.037, 9.736], [2.95, 6.637, 13.303], [2.165, 7.686, 6.85], [1.143, 14.03, 13.025], [2.874, 10.451, 0.503], [11.879, 9.419, 1.553], [0.689, 2.231, 10.766], [6.603, 4.316, 10.659], [3.809, 11.919, 6.505], [11.424, 3.321, 2.561], [11.562, 10.929, 11.228], [7.839, 11.979, 12.655], [11.425, 0.264, 4.913]]}}, "run_times": ["melt and quench on a learned NEP in LAMMPS, and an anneal on PET-MAD-S 1.6, 6 runs (100 atoms): 775 to 872 s each on 4 vCPUs (AMD EPYC).", "r²SCAN+rVV10 relaxation in VASP, 6 runs (100 atoms): 396 to 4,113 s each on 16 vCPUs (AMD EPYC, Intel Xeon).", "r²SCAN response to a field in VASP, 4 runs (100 atoms): 1,094 to 3,091 s each on 16 vCPUs (AMD EPYC, Intel Xeon).", "r²SCAN+rVV10 force constants in VASP, 3 runs (100 atoms): 518 to 1,166 s each on 16 vCPUs (AMD EPYC, Intel Xeon).", "r²SCAN+rVV10 elastic constants in VASP, 5 runs (100 atoms): 1,101 to 2,342 s each on 16 vCPUs (AMD EPYC, Intel Xeon).", "HSE06 levels in VASP, 4 runs (100 atoms): 143 to 276 s each on 16 vCPUs (AMD EPYC, Intel Xeon).", "r²SCAN optical spectrum in VASP, 4 runs (100 atoms): 447 to 674 s each on 16 vCPUs (AMD EPYC).", "r²SCAN+rVV10 force constants in VASP, with no result: 335 s on 16 vCPUs (AMD EPYC).", "r²SCAN+rVV10 elastic constants in VASP, with no result: 337 s on 16 vCPUs (AMD EPYC)."]}